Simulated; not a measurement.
{"material": "Ru(0001) on SiO₂(0001) (quartz structure)", "family": "metal films on oxides and halides", "design": {"metal": "Ru(0001)", "substrate": "SiO2(0001)"}, "interface": "Ru(0001) on SiO₂(0001) (quartz structure)", "metal_structure": "hcp", "model": "A clean film on a clean face, at 0 K. It is strained to a common cell with at least six of its atoms to a layer, and never to a smaller one or a multiple of that, even where the two lattices match, so it usually meets the face at many different sites. The work of adhesion is the work to part them, or twice the metal's surface energy if that is less. The contact angle follows from it by the Young–Dupré equation.", "method": "r²SCAN+rVV10 with PAW, in the DFT code. The learned potential PET-MAD searched for the face's reconstruction and the film's placing, and DFT relaxed the lowest that it found, with the ceramic's lower half held and the film's outer layers rigid. There is no dipole correction. Each material's crystal, the ceramic's surface energy and the metal's were calculated once beforehand, and aren't among this design's timed runs. The crystals are from the DFT code, and a surface energy whose method isn't given above is from the DFT code.", "check_against_measurements": {"summary": "The work of adhesion was compared with published wetting, mostly read at second hand (Harding 1970, Ogino 1973, Li 1992, Gladkikh 2015, and others). Nearly all is of liquid drops, whose works were divided by 0.78, the median ratio of the liquids' measured tensions to the calculated surface energies. On 46 pairs, changes were 0.73 J/m² off, against 0.84 for predicting none, but changes of substrate alone were no better than predicting none, and Fe, Co and Ni on silica came out about 1 J/m² too low. So the least change is supported only for a change of metal. A single contact angle, fitted to all pairs, does better, at 0.60. Pairs that reacted in the laboratory were left out, though some are allowed here, such as Ti on MgO. The angle was not scored, and the height and the barrier are unchecked. Three pairs that were found later, on Y₂O₃ and BaTiO₃, were missed by 0.4 to 0.6 J/m², and leave those figures nearly as they are. Only 16 of the listed crystals were compared, so the rest are unchecked, as are films of Sb, Bi and compounds.", "properties": {"work of adhesion": {"bar": "missed, with an error in a change of 0.73 J/m² where at most 0.45 was allowed, and 73% of signs right where 80% were needed", "least_change_taken_as_resolved": "0.8 J/m²"}}, "failed": {"a work of adhesion's change between two substrates": "an error in a change of 0.68 J/m², against a bar of 0.45 and 0.60 for predicting no change"}}, "work_of_adhesion_J_per_m2": 0.35, "work_to_part_J_per_m2": 0.35, "work_to_part_before_sides_relax_J_per_m2": 0.35, "work_to_part_by_PET_MAD_J_per_m2": -0.01, "given_back_as_sides_relax_J_per_m2": {"film": 0.0, "ceramic": 0.0}, "contact_angle_degrees": 153, "metal_surface_energy_J_per_m2": 3.24, "ceramic_surface_energy_mean_of_both_faces_J_per_m2": 0.79, "first_layer_above_highest_ceramic_atom_angstrom": 3.21, "first_layer_to_nearest_ceramic_atom": {"Ru–O": {"least_angstrom": 3.25, "mean_angstrom": 3.49, "film_atoms": 13, "film_atoms_near_the_least": 10, "near_means_within_angstrom": 0.35}, "Ru–Si": {"least_angstrom": 3.91, "mean_angstrom": 4.11, "film_atoms": 13, "film_atoms_near_the_least": 11, "near_means_within_angstrom": 0.35}}, "in_the_top_angstrom_of_a_cell_of_the_bare_face": "3 O and 2 Si", "area_angstrom2": 82.3, "film_principal_strains": [0.0027, 0.0027], "angle_as_laid_between_film_shortest_in_plane_bond_and_face_shortest_repeat_degrees": 13.9, "k_mesh": [3, 3, 1], "electron_barrier_with_HSE06_edges_eV": 2.74, "ceramic_HSE06_gap_on_its_mesh_eV": 7.91, "barrier_range_over_the_middle_atoms_eV": 0.12, "barrier_definition": "The bulk's HSE06 conduction edge, lined up on the electrostatic potential at the slab's middle atoms, less the slab's r²SCAN+rVV10 Fermi level. The range is the span of those atoms' line-ups. That span is between single sites of a thin, relaxed slab, and isn't the mean's error. In 173 test designs the innermost atoms alone moved the mean by at most about 0.25 eV.", "structure_relaxed_by_PET_MAD": {"cell_angstrom": [[-4.873, 8.44, 0.0], [-9.746, 0.0, 0.0], [0.0, 0.0, 34.406]], "elements": ["O", "O", "O", "O", "Si", "Si", "Si", "Si", "O", "O", "O", "O", "O", "O", "O", "O", "Si", "Si", "Si", "Si", "O", "O", "O", "O", "O", "O", "O", "O", "Si", "Si", "Si", "Si", "O", "O", "O", "O", "O", "O", "O", "O", "Si", "Si", "Si", "Si", "O", "O", "O", "O", "O", "O", "O", "O", "Si", "Si", "Si", "Si", "O", "O", "O", "O", "O", "O", "O", "O", "Si", "Si", "Si", "Si", "O", "O", "O", "O", "O", "O", "O", "O", "Si", "Si", "Si", "Si", "O", "O", "O", "O", "O", "O", "O", "O", "Si", "Si", "Si", "Si", "O", "O", "O", "O", "O", "O", "O", "O", "Si", "Si", "Si", "Si", "O", "O", "O", "O", "Ru", "Ru", "Ru", "Ru", "Ru", "Ru", "Ru", "Ru", "Ru", "Ru", "Ru", "Ru", "Ru", "Ru", "Ru", "Ru", "Ru", "Ru", "Ru", "Ru", "Ru", "Ru", "Ru", "Ru", "Ru", "Ru", "Ru", "Ru", "Ru", "Ru", "Ru", "Ru", "Ru", "Ru", "Ru", "Ru", "Ru", "Ru", "Ru", "Ru", "Ru", "Ru", "Ru", "Ru", "Ru", "Ru", "Ru", "Ru", "Ru", "Ru", "Ru", "Ru"], "positions_angstrom": [[-5.462, 6.507, 5.584], [-10.335, 6.507, 5.584], [-3.026, 2.287, 5.584], [-7.899, 2.287, 5.584], [-6.052, 7.893, 6.124], [-10.925, 7.893, 6.124], [-3.616, 3.673, 6.124], [-8.488, 3.673, 6.124], [-5.089, 0.677, 5.731], [-9.962, 0.677, 5.731], [-7.525, 4.896, 5.731], [-12.398, 4.896, 5.731], [-7.515, 8.159, 5.5], [-12.387, 8.159, 5.5], [-5.078, 3.939, 5.5], [-9.951, 3.939, 5.5], [-3.554, 0.877, 6.151], [-8.427, 0.877, 6.151], [-5.991, 5.097, 6.151], [-10.864, 5.097, 6.151], [-3.76, 3.557, 7.738], [-8.633, 3.557, 7.738], [-6.196, 7.777, 7.738], [-11.069, 7.777, 7.738], [-3.422, 0.825, 7.778], [-8.295, 0.825, 7.778], [-5.859, 5.045, 7.778], [-10.732, 5.045, 7.778], [-7.375, 8.308, 8.711], [-12.248, 8.308, 8.711], [-4.939, 4.088, 8.711], [-9.812, 4.088, 8.711], [-5.902, 2.926, 9.27], [-10.775, 2.926, 9.27], [-8.338, 7.146, 9.27], [-13.211, 7.146, 9.27], [-1.797, 0.557, 9.984], [-6.67, 0.557, 9.984], [-4.233, 4.777, 9.984], [-9.106, 4.777, 9.984], [-1.138, 1.922, 10.525], [-6.011, 1.922, 10.525], [-3.574, 6.142, 10.525], [-8.447, 6.142, 10.525], [-4.532, 1.703, 11.128], [-9.405, 1.703, 11.128], [-6.968, 5.923, 11.128], [-11.841, 5.923, 11.128], [-2.087, 2.487, 11.708], [-6.96, 2.487, 11.708], [-4.524, 6.707, 11.708], [-9.397, 6.707, 11.708], [-3.567, 2.261, 12.306], [-8.44, 2.261, 12.306], [-6.004, 6.481, 12.306], [-10.876, 6.481, 12.306], [-4.063, 3.661, 12.944], [-8.938, 3.663, 12.94], [-6.503, 7.878, 12.949], [-11.377, 7.88, 12.943], [-3.556, 1.144, 13.488], [-8.425, 1.15, 13.493], [-5.99, 5.363, 13.488], [-10.864, 5.368, 13.49], [-7.491, 8.428, 14.099], [-12.36, 8.432, 14.097], [-5.049, 4.209, 14.096], [-9.926, 4.209, 14.091], [-5.892, 2.96, 14.677], [-10.779, 2.961, 14.658], [-8.342, 7.183, 14.677], [-13.216, 7.191, 14.673], [-1.83, 0.598, 15.378], [-6.689, 0.592, 15.374], [-4.255, 4.816, 15.372], [-9.139, 4.811, 15.374], [-1.291, 2.009, 15.917], [-6.15, 1.997, 15.927], [-3.732, 6.228, 15.923], [-8.606, 6.22, 15.927], [-4.878, 1.659, 16.891], [-9.754, 1.684, 16.872], [-7.333, 5.882, 16.889], [-12.204, 5.906, 16.89], [-2.327, 2.771, 16.915], [-7.19, 2.75, 16.928], [-4.788, 6.969, 16.915], [-9.649, 6.971, 16.926], [-4.761, 1.582, 18.506], [-9.64, 1.594, 18.484], [-7.219, 5.804, 18.503], [-12.093, 5.822, 18.504], [-6.211, 1.812, 19.185], [-1.345, 1.821, 19.16], [-8.676, 6.017, 19.173], [-3.804, 6.038, 19.172], [-4.179, 0.153, 18.953], [-9.064, 0.162, 18.927], [-6.622, 4.382, 18.954], [-11.504, 4.395, 18.949], [-9.632, 7.153, 18.529], [-4.769, 7.159, 18.517], [-7.176, 2.933, 18.53], [-2.311, 2.947, 18.518], [-8.674, 2.742, 19.074], [-3.8, 2.742, 19.079], [-11.129, 6.978, 19.084], [-6.262, 6.969, 19.076], [-15.822, 8.824, 22.564], [-17.704, 10.771, 22.561], [-20.327, 10.123, 22.554], [-22.95, 9.472, 22.564], [-19.574, 12.719, 22.568], [-22.197, 12.073, 22.564], [-24.82, 11.42, 22.563], [-21.446, 14.669, 22.56], [-24.07, 14.019, 22.561], [-26.695, 13.364, 22.562], [-23.322, 16.616, 22.562], [-25.944, 15.961, 22.56], [-18.823, 15.313, 22.56], [-24.446, 9.905, 24.619], [-16.575, 11.852, 24.616], [-19.2, 11.201, 24.615], [-21.822, 10.554, 24.616], [-18.447, 13.8, 24.618], [-21.074, 13.152, 24.617], [-23.697, 12.502, 24.617], [-20.322, 15.748, 24.615], [-22.946, 15.101, 24.617], [-25.569, 14.449, 24.617], [-17.325, 9.257, 24.618], [-19.949, 8.608, 24.615], [-27.444, 16.397, 24.616], [-15.826, 8.824, 26.778], [-17.7, 10.772, 26.778], [-20.324, 10.123, 26.778], [-22.947, 9.474, 26.778], [-19.574, 12.72, 26.778], [-22.198, 12.071, 26.778], [-24.822, 11.421, 26.778], [-21.448, 14.668, 26.778], [-24.072, 14.018, 26.778], [-26.696, 13.369, 26.778], [-23.322, 16.615, 26.778], [-25.946, 15.966, 26.778], [-18.824, 15.317, 26.778], [-24.447, 9.906, 28.906], [-16.575, 11.854, 28.906], [-19.199, 11.205, 28.906], [-21.823, 10.556, 28.906], [-18.45, 13.802, 28.906], [-21.073, 13.153, 28.906], [-23.697, 12.503, 28.906], [-20.324, 15.75, 28.906], [-22.948, 15.1, 28.906], [-25.571, 14.451, 28.906], [-17.325, 9.257, 28.906], [-19.949, 8.608, 28.906], [-27.445, 16.399, 28.906]]}, "structure_relaxed_by_DFT": {"cell_angstrom": [[-4.873, 8.44, 0.0], [-9.746, 0.0, 0.0], [0.0, 0.0, 34.406]], "elements": ["O", "O", "O", "O", "Si", "Si", "Si", "Si", "O", "O", "O", "O", "O", "O", "O", "O", "Si", "Si", "Si", "Si", "O", "O", "O", "O", "O", "O", "O", "O", "Si", "Si", "Si", "Si", "O", "O", "O", "O", "O", "O", "O", "O", "Si", "Si", "Si", "Si", "O", "O", "O", "O", "O", "O", "O", "O", "Si", "Si", "Si", "Si", "O", "O", "O", "O", "O", "O", "O", "O", "Si", "Si", "Si", "Si", "O", "O", "O", "O", "O", "O", "O", "O", "Si", "Si", "Si", "Si", "O", "O", "O", "O", "O", "O", "O", "O", "Si", "Si", "Si", "Si", "O", "O", "O", "O", "O", "O", "O", "O", "Si", "Si", "Si", "Si", "O", "O", "O", "O", "Ru", "Ru", "Ru", "Ru", "Ru", "Ru", "Ru", "Ru", "Ru", "Ru", "Ru", "Ru", "Ru", "Ru", "Ru", "Ru", "Ru", "Ru", "Ru", "Ru", "Ru", "Ru", "Ru", "Ru", "Ru", "Ru", "Ru", "Ru", "Ru", "Ru", "Ru", "Ru", "Ru", "Ru", "Ru", "Ru", "Ru", "Ru", "Ru", "Ru", "Ru", "Ru", "Ru", "Ru", "Ru", "Ru", "Ru", "Ru", "Ru", "Ru", "Ru", "Ru"], "positions_angstrom": [[-5.462, 6.507, 5.584], [-10.335, 6.507, 5.584], [-3.026, 2.287, 5.584], [-7.899, 2.287, 5.584], [-6.052, 7.893, 6.124], [-10.925, 7.893, 6.124], [-3.616, 3.673, 6.124], [-8.488, 3.673, 6.124], [-5.089, 0.677, 5.731], [-9.962, 0.677, 5.731], [-7.525, 4.896, 5.731], [-12.398, 4.896, 5.731], [-7.515, 8.159, 5.5], [-12.387, 8.159, 5.5], [-5.078, 3.939, 5.5], [-9.951, 3.939, 5.5], [-3.554, 0.877, 6.151], [-8.427, 0.877, 6.151], [-5.991, 5.097, 6.151], [-10.864, 5.097, 6.151], [-3.76, 3.557, 7.738], [-8.633, 3.557, 7.738], [-6.196, 7.777, 7.738], [-11.069, 7.777, 7.738], [-3.422, 0.825, 7.778], [-8.295, 0.825, 7.778], [-5.859, 5.045, 7.778], [-10.732, 5.045, 7.778], [-7.375, 8.308, 8.711], [-12.248, 8.308, 8.711], [-4.939, 4.088, 8.711], [-9.812, 4.088, 8.711], [-5.902, 2.926, 9.27], [-10.775, 2.926, 9.27], [-8.338, 7.146, 9.27], [-13.211, 7.146, 9.27], [-1.797, 0.557, 9.984], [-6.67, 0.557, 9.984], [-4.233, 4.777, 9.984], [-9.106, 4.777, 9.984], [-1.138, 1.922, 10.525], [-6.011, 1.922, 10.525], [-3.574, 6.142, 10.525], [-8.447, 6.142, 10.525], [-4.532, 1.703, 11.128], [-9.405, 1.703, 11.128], [-6.968, 5.923, 11.128], [-11.841, 5.923, 11.128], [-2.087, 2.487, 11.708], [-6.96, 2.487, 11.708], [-4.524, 6.707, 11.708], [-9.397, 6.707, 11.708], [-3.567, 2.261, 12.306], [-8.44, 2.261, 12.306], [-6.004, 6.481, 12.306], [-10.876, 6.481, 12.306], [-4.058, 3.669, 12.925], [-8.935, 3.67, 12.924], [-6.499, 7.884, 12.935], [-11.373, 7.888, 12.924], [-3.563, 1.136, 13.474], [-8.43, 1.143, 13.479], [-5.996, 5.354, 13.474], [-10.873, 5.359, 13.474], [-7.499, 8.419, 14.093], [-12.364, 8.423, 14.088], [-5.052, 4.2, 14.088], [-9.936, 4.199, 14.082], [-5.888, 2.933, 14.626], [-10.788, 2.935, 14.603], [-8.348, 7.158, 14.626], [-13.22, 7.167, 14.622], [-1.844, 0.591, 15.365], [-6.689, 0.579, 15.354], [-4.26, 4.809, 15.354], [-9.154, 4.802, 15.357], [-1.294, 2.009, 15.894], [-6.14, 1.988, 15.904], [-3.734, 6.228, 15.901], [-8.61, 6.215, 15.904], [-4.856, 1.659, 16.841], [-9.742, 1.694, 16.816], [-7.323, 5.883, 16.833], [-12.196, 5.921, 16.843], [-2.322, 2.795, 16.866], [-7.18, 2.755, 16.877], [-4.792, 6.986, 16.863], [-9.648, 6.985, 16.879], [-4.741, 1.584, 18.466], [-9.625, 1.61, 18.439], [-7.209, 5.807, 18.457], [-12.086, 5.842, 18.467], [-6.202, 1.801, 19.118], [-1.337, 1.827, 19.092], [-8.677, 6.001, 19.102], [-3.807, 6.045, 19.108], [-4.144, 0.156, 18.892], [-9.042, 0.177, 18.858], [-6.585, 4.39, 18.879], [-11.484, 4.416, 18.888], [-9.622, 7.161, 18.492], [-4.769, 7.176, 18.475], [-7.159, 2.941, 18.488], [-2.301, 2.967, 18.48], [-8.665, 2.771, 19.006], [-3.795, 2.764, 19.018], [-11.128, 7.011, 19.024], [-6.27, 6.995, 19.006], [-15.826, 8.821, 22.333], [-17.706, 10.77, 22.333], [-20.332, 10.122, 22.325], [-22.95, 9.468, 22.334], [-19.577, 12.719, 22.332], [-22.199, 12.073, 22.339], [-24.821, 11.421, 22.334], [-21.444, 14.669, 22.336], [-24.068, 14.015, 22.327], [-26.694, 13.359, 22.336], [-23.321, 16.618, 22.33], [-25.946, 15.96, 22.324], [-18.821, 15.31, 22.334], [-24.447, 9.903, 24.376], [-16.576, 11.85, 24.378], [-19.202, 11.201, 24.373], [-21.825, 10.553, 24.378], [-18.449, 13.797, 24.379], [-21.074, 13.15, 24.377], [-23.699, 12.501, 24.377], [-20.322, 15.749, 24.375], [-22.949, 15.1, 24.376], [-25.571, 14.449, 24.373], [-17.327, 9.255, 24.378], [-19.95, 8.605, 24.372], [-27.444, 16.396, 24.376], [-15.826, 8.822, 26.504], [-17.7, 10.77, 26.504], [-20.324, 10.12, 26.504], [-22.948, 9.471, 26.504], [-19.575, 12.717, 26.504], [-22.198, 12.068, 26.504], [-24.822, 11.419, 26.504], [-21.449, 14.665, 26.504], [-24.073, 14.016, 26.504], [-26.696, 13.366, 26.504], [-23.323, 16.612, 26.504], [-25.947, 15.963, 26.504], [-18.825, 15.314, 26.504], [-24.448, 9.904, 28.631], [-16.576, 11.852, 28.631], [-19.2, 11.202, 28.631], [-21.824, 10.553, 28.631], [-18.45, 13.799, 28.631], [-21.074, 13.15, 28.631], [-23.698, 12.501, 28.631], [-20.324, 15.747, 28.631], [-22.948, 15.098, 28.631], [-25.572, 14.448, 28.631], [-17.326, 9.255, 28.631], [-19.95, 8.606, 28.631], [-27.446, 16.396, 28.631]]}, "run_times": ["search of a film's placings with PET-MAD (160 atoms): 136 s on 16 vCPUs (AMD EPYC).", "r²SCAN+rVV10 relaxation of a slab, 5 runs (52 to 160 atoms): 41 to 290 s each on 16 vCPUs (AMD EPYC, Intel Xeon).", "r²SCAN+rVV10 relaxation of a joined cell (160 atoms): 585 s on 16 vCPUs (AMD EPYC).", "r²SCAN+rVV10 relaxation of a bare slab, 2 runs (108 atoms): 100 to 156 s each on 16 vCPUs (AMD EPYC, Intel Xeon).", "r²SCAN+rVV10 relaxation of a bare film in the DFT code, 2 runs (52 atoms): 103 to 174 s each on 16 vCPUs (AMD EPYC, Intel Xeon).", "r²SCAN+rVV10 single point of a crystal (9 atoms): 11 s on 16 vCPUs (Intel Xeon).", "HSE06 single point of a crystal (9 atoms): 10 s on 16 vCPUs (AMD EPYC).", "r²SCAN+rVV10 single point of a joined cell (160 atoms): 83 s on 16 vCPUs (AMD EPYC)."]}